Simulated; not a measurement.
{"formula": "As2O5", "space_group": "P4_12_12", "property": "point defect", "of": {"defect": "interstitial Cu"}, "method": {"name": "r²SCAN supercell at one k-point, searched from several starting structures in PBEsol, relaxed in VASP, given its energies by single points in our DFT code, corrected for its size, and set against HSE06's band edges", "program": "VASP 6.6.1 for the supercells' structures, with our DFT code for their energies, our DFT code for the band edges and the permittivity, and pydefect 0.10.1 for the correction", "known_error": "Twenty-nine levels of Ti to Cu, nearly all in tetrahedral semiconductors, were 0.2 eV from measured ones on average, but both in gaps of over 3.5 eV were 0.8 too high; formation energies were 0.5 eV off for Schottky and Frenkel pairs, nearly all in halides, and a like calculation of neutral oxygen vacancies was 0.8 eV off. All those tests but the oxygen vacancies' had VASP's energies for the supercells, and not our DFT code's. The cells weren't relaxed again in our DFT code, which would usually change the energies only slightly. A capture's relaxation and emission peak are more sensitive to that."}, "notes": ["Charges from +3 to −1 were calculated, in a supercell of 84 atoms whose images lie 9.8 Å apart. There, at one mean-value k-point, away from Γ, VASP relaxed 15 defect structures with PBEsol, and then, with r²SCAN, the best at each charge that the defect held. A relaxation stops, often at its first step in the second functional, once it is predicted to gain under 4 meV more in the first or 8 meV in the second, and that gain is counted. One that runs out of steps may have up to 50 meV left. The size correction (after Kumagai and Oba) uses a static permittivity of 8.1 to 10.7 by axis.", "Where Cu has a partly filled d or f shell, its levels are less sure, since r²SCAN misplaces such a shell.", "The remaining notes are on the crystal's structure and ground state.", "A measured crystal that otherwise matches it is reported with a distortion to a lower symmetry, which the calculated one lacks.", "The gap in r²SCAN is typically 20 to 30% too narrow, by our tests."], "caution": "Some of these results are doubtful; see the notes after them.", "structure": {"cell": {"a": 8.609, "c": 4.634}, "sites": [["As", "4a", 0.0978, 0.0978, 0], ["As", "4a", 0.7159, 0.7159, 0], ["O", "4a", 0.4444, 0.4444, 0], ["O", "8b", 0.0244, 0.7552, 0.6742], ["O", "8b", 0.1554, 0.264, 0.7692]], "relaxed_in": "r²SCAN", "starting_structure": "a measured one from the Crystallography Open Database"}, "values": {"host_band_gap_eV": 3.69, "stable_charges": [2, 1, 0], "further_charges_may_be_stable": true, "transition_levels": [{"charges": "+2/+1", "above_valence_band_eV": 1.6, "below_conduction_band_eV": 2.09}, {"charges": "+1/0", "above_valence_band_eV": null, "below_conduction_band_eV": null}], "formation_energy_with_fermi_level_at_valence_band_top_eV": {"+2": -2.71, "+1": -1.11, "0": null}, "formation_energy_with_fermi_level_in_mid_gap_eV": 0.73, "growth_for_these_energies": {"chemical_potentials_from_elements_at_0_K_eV": {"Cu": -0.92}, "in_equilibrium_with": ["solid AsO₂ from the Materials Project", "solid CuAs₂O₆ from Alexandria"]}, "unpaired_electrons": {"+2": 1, "+1": 0}, "capture_of_a_carrier": {"charge_before": 2, "captures": "electron", "zero_phonon_line_eV": 2.09, "relaxation_energy_eV": 0.72, "mean_phonon_energy_meV": 65, "huang_rhys_factor": 11.1, "classical_barrier_to_nonradiative_capture_eV": 0.65, "emission_peak_if_radiative_eV": 1.37, "emission_width_at_300_K_eV": 0.55}}, "ground_state": {"method": "r²SCAN", "program": "our DFT code", "energy_above_hull_meV_per_atom": 0, "magnetic_order": "none"}, "notes_on_the_results": {"notes": ["Aligned by the mean electrostatic potential, HSE06's valence-band top lies 0.91 eV below r²SCAN's, and its conduction-band bottom 0.38 eV above r²SCAN's, whose gap is 2.39 eV with the supercell's settings. Unless it is said below, a deep level stays put while those edges move, so its depth changes by that edge's shift.", "The formation energies and levels are from single points in our DFT code with r²SCAN, at the same k-point, on the structures that VASP relaxed: the perfect cell's and the defect's at charges of +3, +2 and +1. The elements' energies are our DFT code's too, as the chemical potentials are. The structures, the spins, the orbitals that decide which states count, the band masses and the relaxation that follows a capture are VASP's. So are r²SCAN's own gap and band edges above. Any other structure's energy is VASP's, plus the two codes' difference at the nearest of those charges.", "The level (+1/0) isn't settled: at a charge of 0, not every starting structure settled in the search for a distortion that traps its electron. It isn't known whether the defect can turn negative.", "At a charge of +1, it has 4 O at 2.02 to 2.36 Å. At a charge of +2, with one unpaired electron and 71% of the atoms' spin on one Cu, it has 4 O at 1.95 to 2.08 Å.", "By these energies the crystal can't form from O₂ at 1000 K and 1 bar (−1.10 eV for O), so the growth that needs the least of that gas is taken, whether or not it is the best. From its element at 0 K, whatever else that would form, it costs 0.92 eV less.", "At a charge of +2 the defect can capture an electron from the conduction-band bottom, which frees 2.09 eV. The atoms then move, by 2.5 amu^½ Å in mass-weighted distance, and give 0.72 eV to phonons, so the emission peaks at 1.37 eV. Of that relaxation, 0.34 eV is the correction for the cell's size, mostly for the ions' polarisation beyond it. The motion and its forces are only those within the cell. By the forces that set off that motion, the phonons' mean energy is 65 meV, and so the Huang–Rhys factor is 11. That makes the band 0.51 eV wide at half its height in the cold, and 0.55 eV at 300 K. The two states' parabolas cross 0.65 eV up, which is the classical barrier to capture without light. Any error in HSE06's gap passes into these energies. Stiff modes rule the phonons' mean energy, so the Huang–Rhys factor is a lower bound. This isn't the light of a transition within Cu's own d or f shells, which wasn't calculated. In our tests in GaN, this method's emission peaks were 0.15 to 0.9 eV too low.", "These further numbers aren't settled. With a calculated band mass of 0.39 free-electron masses, a hydrogen-like model would bind the electron at a charge of 0 by roughly 0.068 eV.", "These numbers aren't settled, and are only for information. With the Fermi level at the valence-band top, the formation energy came out at 2.50 eV or less at a charge of 0. A bound isn't a run's energy, but that of the next charge with a weakly bound carrier added.", "With the Fermi level at the valence-band top, the formation energy is −0.65 eV at a charge of +3. By these runs that charge is never stable, and in a larger cell the defect may not keep it.", "With the Fermi level less than 1.36 eV above the valence-band top its energy is below zero, so it would form until it had pushed the Fermi level back.", "Each charge's spin was chosen at a k-point that splits degenerate levels, and in PBEsol unless another came close there, so a higher one may be the true one. Only its likeliest places were calculated, so a lower one may have been missed. Only the nearest neighbours are listed, so longer bonds may be left out. HSE06 often makes so wide a gap too narrow, by a few tenths of an eV or, in the widest, by over 2 eV, so levels may lie further from one edge or both than is given, and one just inside the true gap may be missed. The edges' error also passes into the formation energies of charged states, and of those with a shallow or localised carrier."]}, "run_times": {"this_property": ["Our DFT code, r²SCAN single point (28 atoms, 24 k-points): 13 s on 4 vCPUs (AMD EPYC).", "Our DFT code, HSE06 single point (28 atoms, 45 k-points): 75 s on 16 vCPUs (AMD EPYC).", "Our DFT code, r²SCAN single point with band energies (28 atoms, 64 k-points, bands at 4 k-points): 26 s on 4 vCPUs (AMD EPYC).", "Our DFT code, r²SCAN DFPT Γ-point phonons, permittivity and Born charges with their ground state (28 atoms, 54 k-points, further k-points of its own for the field's response): 1.9 min on 16 vCPUs (AMD EPYC).", "pydefect, finite-size charge corrections, 21 runs: 2 to 3 s each on 4 vCPUs, summing to 47 s.", "Our DFT code, r²SCAN single point, 4 runs (1 k-point): from 23 s (84 atoms) to 66 s (85 atoms, spin-polarised, charged cell) on 4 vCPUs (Intel Xeon), summing to 2.7 min.", "Its runs, timed or not, include those on the perfect crystal, and any on an element, but not those behind its hull of competing phases."]}}